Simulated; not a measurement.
{"formula": "Rb2MgGeTe4", "space_group": "I-42m", "property": "effective masses", "method": {"name": "r²SCAN+rVV10 without spin–orbit coupling or phonons, as the bare bands' conductivity masses, averaged over each edge's carriers at 300 K", "program": "The DFT code and BoltzTraP2 26.3.1", "known_error": "In our tests against HSE06 with spin–orbit coupling, r²SCAN's mean masses were 8% off for the electrons of 12 semiconductors and 13% off for the holes of nine, which were mostly too light."}, "notes": ["A carrier's mass is the harmonic mean over directions.", "The distance to the next band is the least at one k-point, among the states within 0.1 eV of the edge.", "Spin–orbit coupling on its heavy atoms can change the masses markedly.", "Coordinates of k are in the reciprocal axes of the conventional cell.", "The remaining notes are on the crystal's structure and ground state.", "Without spin–orbit coupling, a narrow gap in r²SCAN+rVV10 of a compound of Sb, Te, Hg or Tl can be too wide as well as too narrow.", "With spin–orbit coupling a gap in r²SCAN+rVV10 is usually too narrow, so it needn't be nearer the real one than the gap without."], "caution": "Some of these results are doubtful; see the notes after them.", "values": {"electron_mass_mₑ": 0.42, "electron_masses_by_direction_mₑ": {"in the ab plane": 0.39, "along c": 0.48}, "electron_density_of_states_mass_mₑ": 0.41, "effective_density_of_conduction_states_at_300_K_per_cm3": 6.5e+18, "conduction_bottom_at": "zone-boundary point k = (1, 0, 0)", "distance_to_the_next_conduction_band_eV": 2.53, "hole_mass_mₑ": 0.85, "hole_masses_by_direction_mₑ": {"in the ab plane": 0.77, "along c": 1.1}, "hole_density_of_states_mass_mₑ": 2.9, "effective_density_of_valence_states_at_300_K_per_cm3": 1.2e+20, "valence_top_at": "near k = (0.17, 0.17, 0)", "distance_to_the_next_valence_band_eV": 0.0}, "structure": {"cell": {"a": 8.783, "c": 7.182}, "sites": [["Rb", "4c", 0, 0.5, 0], ["Mg", "2a", 0, 0, 0], ["Ge", "2b", 0, 0, 0.5], ["Te", "8i", 0.1643, 0.1643, 0.2723]], "relaxed_in": "r²SCAN+rVV10", "starting_structure": "a calculated one, made by putting other elements into a structure from the Materials Project or the Crystallography Open Database and relaxing it with the learned potential PET-OMat"}, "ground_state": {"method": "r²SCAN+rVV10", "program": "dft", "energy_above_hull_meV_per_atom": 0, "magnetic_order": "none"}, "notes_on_the_results": {"notes": ["With spin–orbit coupling the valence top is at Γ, so the holes' masses may differ from these."]}, "run_times": {"this_property": ["r²SCAN+rVV10 single point with band energies, 2 runs (8 atoms, 32 k-points): 10 s (bands at 1 k-point) and 22 s (bands at 27 k-points) on 4 vCPUs (Intel Xeon).", "r²SCAN+rVV10 single point with band energies, 5 runs (8 atoms, 32 k-points): from 12 s (bands at 248 k-points) to 39 s (bands at 320 k-points) on 16 vCPUs, summing to 2.3 min.", "BoltzTraP2, band interpolation and Boltzmann transport (8 atoms, 4 bands, 633 irreducible k-points): 12 s on 4 vCPUs (AMD EPYC).", "Together these used 39 vCPU-minutes."]}}